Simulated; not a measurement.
{"formula": "TiVIr2", "space_group": "Cmcm", "property": "magnetic ground state among collinear orders", "method": {"name": "r²SCAN", "program": "dft", "known_error": "On metals of V to Ni other than oxides and halides in our tests, it told rightly whether a magnet has a net moment or is an antiferromagnet in 82 of 96, made strong magnets' net moments 14% too large on average, and gave moments to 13 of 22 that have no magnetic order. Its competing phases and elements may have used any of our builds. Put on one zero, their energies agreed within 0.13 meV per atom in nine of ten, but about one magnetic run in fifty ended in another state."}, "notes": ["The moments are spins alone, and a site's is that within a sphere whose radius is about 0.4 of its atom's shortest bond.", "The values with spin–orbit coupling rest on a further run, with no atom moved and the spins started along c. All the others leave it out.", "Plain r²SCAN's moments in the antiferromagnetic metals that we tested were about right where the measured ones are large, but 1 to 2 μB too high where those are about 2 μB or less. Plain r²SCAN also gives moments, small or large, to many metals that have no magnetic order."], "caution": "Some of these results are doubtful; see the notes after them.", "values": {"magnetic_order": "antiferromagnetic", "kind_of_order_is_decided_in_this_method": true, "net_moment_μB_per_formula_unit": 0.0, "site_moments_μB": {"V": [0.9, -0.9]}, "with_spin_orbit": {"sizes_of_spin_moments_μB": {"V": 0.89}}, "without_it_on_the_same_k_points": {"sizes_of_spin_moments_μB": {"V": 0.9}}, "list_of_orders": [{"order": "the ground state's order (spins opposed in half of the V–V pairs at 2.54 Å, all at 4.16 Å, half at 4.76 Å and none at 5.27 Å)", "energy_meV_per_magnetic_atom": -6.9}, {"order": "spins opposed in half of the V–V pairs at 2.54 Å, all at 4.16 Å, half at 4.76 Å and half at 5.27 Å", "energy_meV_per_magnetic_atom": -4.3}, {"order": "parallel spins", "energy_meV_per_magnetic_atom": 0}, {"order": "spins opposed in none of the V–V pairs at 2.54 Å, none at 4.16 Å, half at 4.76 Å and half at 5.27 Å", "energy_meV_per_magnetic_atom": 4.1}, {"order": "spins opposed in all of the V–V pairs at 2.54 Å, none at 4.16 Å, all at 4.76 Å and none at 5.27 Å", "energy_meV_per_magnetic_atom": 16.5}]}, "structure": {"cell": {"a": 6.966, "b": 7.953, "c": 4.136}, "sites": [["Ti", "4c", 0, 0.1527, 0.25], ["V", "4c", 0, 0.5933, 0.25], ["Ir", "8g", 0.2254, 0.8763, 0.25]], "relaxed_in": "r²SCAN", "starting_structure": "a calculated one, made by putting other elements into a structure from the Materials Project or the Crystallography Open Database and relaxing it with the learned potential PET-OMat"}, "ground_state": {"method": "r²SCAN", "program": "dft", "energy_above_hull_meV_per_atom": 0}, "notes_on_the_results": {"notes": ["By their coarse meshes of k-points, the list's energies can be several meV off.", "Spins are opposed in half of the V–V pairs at 2.54 Å. The spins form (001) layers 2.1 Å apart, two up and two down.", "This is the lowest state found from 11 collinear starts. The list's distances and energies, per V, are from rougher runs with fewer k-points, on the structure relaxed from parallel spins. With the two compared states relaxed and with the full k-points, this state lies 14.1 meV per V below parallel spins. The list leaves out further states, from +4.2 up.", "By our own fit to the orders' energies, the couplings compete. So a non-collinear order, which this search leaves out, may be lower.", "In its magnetic order, a distortion strains the crystal by up to 0.5% and shifts atoms by up to 0.02 Å, which is averaged out in the structure that is given."]}}